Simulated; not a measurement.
{"step": "CH2CHCCH2* + O* → CH2CHCCH* + OH*", "face": "Mo(110)", "about": "Part of a network of reactions for the thermal atomic layer deposition of Mo on itself. The slab was cut from the crystal at rev-vdW-DF2's lattice (a = 3.149 Å), and is 6.7 Å thick, with its lowest 50% of atoms held. In rev-vdW-DF2's tests of this slab with Cl, CO and an adatom, a finer k-mesh than the energies' moved an energy of adsorption by up to 0.03 eV (1.5%), a wider cell (where the site was the same) by 0.02 eV (0.8%), and more held layers by 0.02 eV (0.9%), where the percentages are of those energies' mean size. ", "method": "Plane-wave PAW DFT in our DFT code. rev-vdW-DF2 made the structures and vibrations, from starts that learned potentials proposed, and r²SCAN+rVV10, optB88-vdW and RPBE are single points on those structures. optB88-vdW is close kin to rev-vdW-DF2, so their agreement shows little, and RPBE has no dispersion, so it binds large fragments too weakly. A star marks what is adsorbed. Each fragment is alone in its cell on a clean face, where a film that grows is crowded and rough. Energies are electronic, with no zero-point energy unless they say so. The slab is Mo64, with its lowest 32 atoms held, in a cell of 1.12 nm² by 22.5 Å, with a dipole correction. Its k-mesh is 2×2 shifted for structures and 3×3 for energies, which are extrapolated from a Gaussian smearing of 0.2 eV. Each energy had a search for lower electronic states. rev-vdW-DF2's also tested for a magnet, and the other methods have spin only where it found one. Wavenumbers are with the slab held still, so by the reduced mass the stretch of a bond to one of its atoms is too low, by up to about half where that atom is much the lighter. Reactants and products are each at their lowest found, and apart, from runs that aren't among those timed here. Atoms count as bonded within 1.22 times the sum of their covalent radii plus 0.1 Å, and hollows of different stacking aren't told apart.", "search": "The learned potential PET-MAD began 18 scans and 40 guesses with the bonds half made, and refined the lowest, which it also tried at 24 other places. Another learned potential climbed from 32 copies of the lowest tops. DFT tried 2 of the lowest paths, and a lower one may exist. Moves between sites and conformers are taken to be faster than the step. One calculator jumped between all these structures, which is the likely cause of any warning on its trajectory's energy.", "known_errors": ["Against 15 barriers of small molecules on Ru, Rh, Ir and NiAl, derived from measurements (three are those of functionals that match molecular beams, one of them RPBE), the mean absolute error was 0.41 eV (46% of the mean size) in rev-vdW-DF2, 0.50 (55%) in r²SCAN+rVV10, 0.35 (39%) in optB88-vdW and 0.16 (18%) in RPBE. On average rev-vdW-DF2 put the 7 from the gas 0.56 eV (77%) too low, the 5 splittings on the surface 0.29 eV (31%) too low and the 3 recombinations 0.28 eV (22%) too high. In rev-vdW-DF2, 29 differences between them of over 0.2 eV (0.87 on average) were 58% off, and 86% had the right sign. So rev-vdW-DF2 missed our pass mark (0.2 eV and 25%, with differences under 50% off and 85% right in sign). RPBE met it. Trends between faces are barely tested. No measured case had a halogen, a precursor or a large ligand, or was on Mo or a silicide.", "A random 162 steps were searched again on PET-MAD alone, about three times as hard and from another seed. In rev-vdW-DF2 its top was over 0.1 eV lower (about 14% of a typical barrier) in 24, and that much higher in 11. Only 10 of the lower ones were converged saddles that lead to the products, and those were at most 0.5 eV lower.", "As a test of the program alone, VASP made r²SCAN+rVV10 single points on the same structures for 1099 steps of smaller fragments without spin. Its barriers differed from our DFT code's by a mean 0.004 eV (0.6% of their mean size), and by at most 0.03."], "outcome": "The top is a saddle that was converged on DFT's forces, with a negative curvature along its mode. DFT relaxations from its two sides gave the structures before and after it. Those could stop at 0.05 eV/Å, so either may be a shelf and no true minimum.", "top_above_the_reactants_eV": {"r²SCAN+rVV10": 1.6, "optB88-vdW": 1.66, "RPBE": 1.63}, "reaction_energy_eV": {"rev-vdW-DF2": 0.39, "r²SCAN+rVV10": 0.36, "optB88-vdW": 0.45, "RPBE": 0.42, "range": "0.09 eV, 22% of their mean size (0.09 eV without RPBE)", "signs": "agree"}, "rates": {"about": "By transition-state theory, at kT/h over the highest in free energy of the top and the two sides, with no tunnelling, diffusion or count of equivalent paths. Where two fragments meet, a constant is per site, and is to be multiplied by both coverages. The adsorbate's atoms vibrate harmonically on a rigid slab, with imaginary modes and those under 50 cm⁻¹ raised to that, which understates the entropy of what is loosely bound.", "°C": [200, 300, 400], "forward": {"rev-vdW-DF2_zero_point_change_to_the_top_eV": -0.16, "rev-vdW-DF2_prefactor_over_the_top_at_300_°C_per_s": "1.4e+13", "log10_rate_constant_per_s": {"rev-vdW-DF2": [-1.9, 0.8, 2.7], "r²SCAN+rVV10": [-2.3, 0.5, 2.4], "optB88-vdW": [-2.9, -0.1, 2.0], "RPBE": [-2.7, 0.2, 2.2], "range": [1.0, 0.9, 0.7], "range_without_RPBE": [1.0, 0.9, 0.7]}}, "backward": {"rev-vdW-DF2_zero_point_change_to_the_top_eV": -0.17, "rev-vdW-DF2_prefactor_over_the_top_at_300_°C_per_s": "8.6e+12", "log10_rate_constant_per_s": {"rev-vdW-DF2": [2.1, 4.1, 5.4], "r²SCAN+rVV10": [1.4, 3.5, 4.9], "optB88-vdW": [1.8, 3.8, 5.2], "RPBE": [1.7, 3.7, 5.2], "range": [0.7, 0.6, 0.5], "range_without_RPBE": [0.7, 0.6, 0.5]}}}, "in_rev-vdW-DF2": {"apart": {"CH2CHCCH2*": "C to 2 Mo; C to 3 Mo (×2); C to 1 Mo; H to 1 Mo", "O*": "O to 3 Mo", "CH2CHCCH*": "C to 3 Mo (×3); C to 1 Mo; H to 1 Mo", "OH*": "O to 3 Mo"}, "along_the_path": {"before": {"eV_against_the_top_on_the_structures_mesh": -1.26, "parting_C1–H2_Å": 1.14, "forming_H2–O10_Å": 2.71, "bonded": "C to 3 Mo; H to 1 Mo; C to 2 Mo (×3); O to 3 Mo"}, "top": {"eV_against_the_top_on_the_structures_mesh": 0.0, "parting_C1–H2_Å": 1.54, "forming_H2–O10_Å": 1.26, "bonded": "C to 3 Mo (×2); H to 1 Mo; C to 2 Mo (×2); O to 3 Mo"}, "after": {"eV_against_the_top_on_the_structures_mesh": -0.78, "parting_C1–H2_Å": 3.12, "forming_H2–O10_Å": 0.97, "bonded": "C to 3 Mo (×2); C to 2 Mo (×2); O to 3 Mo"}}, "at_the_top": {"bonds_to_the_slab_Å": {"C1–Mo(s)": [2.28, 2.31, 2.37], "H2–Mo(s)": [2.11], "C4–Mo(s)": [2.16, 2.21, 2.31], "C5–Mo(s)": [2.44, 2.69], "C7–Mo(s)": [2.26, 2.53], "O10–Mo(s)": [2.12, 2.13, 2.2]}, "own_bonds_Å": {"C1–C4": 1.48, "C4–C5": 1.45, "C5–C7": 1.5}, "bader_charge_e": -2.42, "bader_charges_e": {"C1": -0.67, "C4": -0.57, "C5": -0.18, "C7": -0.41, "O10": -1.13}, "work_function_eV": {"clean": 4.84, "with_it": 4.42}, "d_band_centre_of_the_bonded_atoms_when_clean_eV": -0.21, "largest_move_of_a_slab_atom_Å": 0.2, "wavenumbers_cm-1": "1499i 185 220 260 298 306 338 344 386 413 451 472 518 538 681 748 785 939 971 1014 1063 1100 1166 1247 1290 1333 2672 2939 2959 2987", "structure_Å": "C1 0.00 0.00 1.69; H2 0.15 -1.53 1.61; H3 0.48 0.00 2.68; C4 -1.03 1.05 1.51; C5 -0.80 2.37 2.06; H6 -0.04 2.45 2.85; C7 -1.72 3.55 1.94; H8 -2.80 3.29 2.13; H9 -1.45 4.34 2.66; O10 0.88 -2.53 1.36; Mo(s) -1.50 -0.76 0.15; Mo(s) 1.40 -0.84 0.06; Mo(s) 0.46 1.69 0.09; Mo(s) -2.46 1.65 -0.07; Mo(s) -0.58 4.23 0.12; Mo(s) -3.26 4.24 0.07; Mo(s) -0.55 -3.40 0.06; Mo(s) 2.26 -3.47 0.04"}}, "run_times": ["a search for a fragment's poses with the learned potential PET-MAD (73 atoms): 407 s on 16 vCPUs (AMD EPYC).", "a search for a step's saddles with the learned potential PET-MAD (74 atoms): 925 s on 16 vCPUs (AMD EPYC).", "rev-vdW-DF2 search for a saddle and its ends in our DFT code, with the learned potential PET-MAD choosing the steps (74 atoms): 2,641 s on 16 vCPUs (AMD EPYC).", "rev-vdW-DF2 relaxation of a slab in our DFT code (64 atoms): 29 s on 16 vCPUs (AMD EPYC).", "rev-vdW-DF2 single point on a slab in our DFT code, with a search for lower electronic states, 3 runs (64 to 74 atoms): 19 to 982 s each on 16 vCPUs (AMD EPYC, Intel Xeon).", "r²SCAN+rVV10 single point on a slab in our DFT code, with a search for lower electronic states, 2 runs (64 to 74 atoms): 123 to 131 s each on 16 vCPUs (AMD EPYC).", "optB88-vdW single point on a slab in our DFT code, with a search for lower electronic states, 2 runs (64 to 74 atoms): 37 to 45 s each on 16 vCPUs (AMD EPYC).", "RPBE single point on a slab in our DFT code, with a search for lower electronic states, 2 runs (64 to 74 atoms): 32 to 47 s each on 16 vCPUs (AMD EPYC).", "searches for saddles and their ends with a learned potential, and not DFT (74 atoms): 11 s on one shared H100.", "rev-vdW-DF2 force constants of an adsorbate by finite differences in our DFT code, 2 runs (74 atoms): 1,216 to 1,233 s each on 16 vCPUs (Intel Xeon)."]}